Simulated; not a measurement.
{"material": "amorphous B₆₂Si₃₈ oxide", "family": "silicate glasses and oxynitrides", "design": {"base": "B", "second": "Si", "second_percent": 38, "third": null, "third_percent": 0, "fourth": null, "fourth_percent": 0, "nitrogen": 0}, "nominal_atomic_percent": {"B": 23.05, "O": 62.83, "Si": 14.13}, "method": "One cell of this glass, which learned potentials quenched from the melt and DFT then relaxed. One cell's values scatter about the glass's. Springs kept the hot anions from pairing. So fast a quench leaves more disorder than a real glass has, and the composition may really crystallise or unmix. VASP then calculated the cells in r²SCAN+rVV10 at one k-point, without spin. A cell counts as relaxed if no force is over 0.15 eV/Å. A learned potential proposes how the ions follow a strain or a field, and directions in which it slides are pinned. That can leave one cell's modulus a fifth too high. The moduli are Voigt's averages, an upper bound. Neighbours are counted within 1.32 times the cation's usual distance to its three nearest anions, and their means are over the cations. The mean bond length averages each kind of bond's median. The formation energy is from the elements' crystals and molecules, whose runs had their own cutoff and k-meshes, with no correction. The electrons' responses are plain r²SCAN's. The spectrum is of independent electrons on a finer mesh, with the empty bands raised by HSE06's shift. Tauc's line is fitted where α is 30,000 to 200,000 per cm, and no gap is given where it ends well below the cells' lowest transitions. The index is at 633 nm, from ε∞ in a finite field, with that spectrum's dispersion.", "check_against_measurements": {"summary": "Against measurements on dense films and bulk glasses of oxides and oxynitrides, this method's mean error, and its root-mean-square error in a change, were: density 1% low and 5% (45 cases); Young's modulus 18% low and 21% (29 cases); index 1% high and 3% (34 cases); dielectric constant κ 3% low and 37% (76 cases); Tauc gap 13% low and 23% (31 cases, and 1 with no value). Over amorphous materials of all sorts, they were 1% high and 2% for 50 bond lengths, and 1% high and 13% for 53 coordination numbers. No formation energy or thermal conductivity was compared.", "properties": {"density": {"bar": "met", "least_change_taken_as_resolved": "12%"}, "Young's modulus": {"bar": "missed, with an error in a change of 21% (23% among films), against a bar of 11% and 64% for predicting no change", "least_change_taken_as_resolved": "26%"}, "refractive index": {"bar": "missed, with an error in a change of 4.1% among films, against a bar of 3.5% and 19% for predicting no change", "least_change_taken_as_resolved": "7%"}, "dielectric constant κ": {"bar": "missed, with an error in a change of 37% (45% among films), against a bar of 15% and 90% for predicting no change", "least_change_taken_as_resolved": "57%"}, "Tauc gap": {"bar": "missed, with an error in a change of 23%, against a bar of 9% and 39% for predicting no change", "least_change_taken_as_resolved": "26%"}, "mean bond length": {"bar": "missed, with an error in a change of 2.7% among films, against a bar of 2% and 22% for predicting no change", "least_change_taken_as_resolved": "4%"}, "mean coordination number": {"bar": "missed, with an error in a change of 13% (15% among films), against a bar of 10% and 69% for predicting no change", "least_change_taken_as_resolved": "17%"}}}, "atoms_in_the_cell": {"B": 22, "O": 61, "Si": 14}, "density_g_per_cm3": 2.014, "mean_coordination": 3.361, "mean_bond_length_angstrom": 1.484, "formation_energy_ev_per_atom": -2.702, "static_dielectric_constant": 3.553, "refractive_index": 1.466, "tauc_gap_ev": 8.096, "electronic_dielectric_constant": 2.127, "hse06_gap_between_levels_at_gamma_ev": 7.466, "failures": ["It gave no elastic constants. They came out unstable, which this method's noise can cause."], "structure_from_the_learned_potential": {"cubic_cell_side_angstrom": 10.957, "positions_angstrom": {"B": [[9.343, 3.861, 9.876], [10.429, 4.537, 5.151], [7.298, 2.456, 9.543], [9.488, 0.73, 7.976], [7.211, 0.425, 8.123], [3.302, 8.184, 10.146], [1.672, 7.109, 8.583], [7.084, 0.794, 1.62], [5.495, 2.332, 2.902], [1.384, 7.429, 6.246], [5.368, 7.867, 7.769], [2.272, 3.844, 10.59], [8.651, 8.069, 10.516], [0.679, 5.7, 2.049], [9.604, 1.236, 1.17], [2.361, 1.534, 9.967], [0.402, 4.893, 9.167], [4.012, 5.332, 0.684], [10.048, 2.634, 6.56], [10.136, 3.714, 1.323], [9.169, 8.578, 3.249], [5.55, 4.059, 10.077]], "O": [[2.776, 4.926, 0.269], [1.99, 0.34, 10.493], [6.654, 1.846, 2.371], [1.096, 3.97, 9.903], [9.242, 1.569, 6.891], [5.3, 9.672, 5.091], [9.453, 4.197, 0.236], [10.402, 8.307, 2.736], [4.604, 8.959, 7.522], [1.859, 0.764, 2.081], [5.628, 5.817, 3.757], [9.86, 5.738, 4.818], [8.469, 10.921, 8.427], [7.482, 8.544, 0.073], [0.208, 7.872, 5.732], [0.335, 2.743, 7.135], [6.369, 10.589, 1.469], [0.04, 4.484, 2.05], [8.273, 9.279, 2.521], [4.065, 6.261, 1.656], [1.787, 7.88, 7.489], [6.719, 8.036, 7.877], [3.37, 4.58, 4.385], [1.308, 0.399, 6.514], [3.954, 0.373, 6.646], [2.778, 1.242, 4.461], [2.678, 9.634, 5.087], [5.366, 4.616, 6.153], [6.067, 7.962, 2.175], [6.509, 10.813, 7.132], [3.963, 7.81, 3.69], [0.472, 6.632, 1.069], [8.972, 7.089, 6.895], [0.803, 4.31, 4.973], [2.151, 6.497, 5.626], [5.601, 3.214, 3.937], [0.949, 5.959, 8.532], [4.328, 8.708, 10.547], [8.307, 0.869, 0.999], [10.004, 2.424, 1.723], [6.69, 1.468, 8.84], [10.035, 4.608, 8.96], [8.849, 8.157, 4.503], [9.618, 3.563, 5.672], [2.807, 2.593, 10.733], [1.197, 9.285, 1.03], [7.166, 5.479, 7.961], [10.716, 0.632, 8.56], [8.641, 7.194, 9.467], [5.159, 4.855, 0.15], [8.616, 2.793, 9.393], [1.526, 5.991, 3.074], [2.238, 7.52, 9.778], [3.942, 10.37, 2.932], [10.561, 0.352, 0.776], [5.067, 4.184, 8.79], [6.542, 3.199, 10.399], [2.245, 1.721, 8.625], [4.265, 1.969, 2.4], [9.856, 8.433, 0.081], [4.787, 6.621, 7.805]], "Si": [[1.167, 10.903, 0.879], [7.899, 6.936, 8.064], [9.716, 7.207, 5.483], [1.958, 5.348, 4.495], [5.124, 10.21, 6.627], [3.996, 9.328, 4.165], [0.953, 1.373, 7.743], [7.011, 9.096, 1.524], [4.987, 6.948, 2.782], [3.215, 0.87, 2.937], [5.587, 5.204, 7.637], [0.014, 8.182, 1.213], [4.98, 4.56, 4.574], [2.651, 0.196, 5.69]]}}, "structure_relaxed_by_dft": {"cubic_cell_side_angstrom": 10.983, "positions_angstrom": {"B": [[9.36, 3.891, 9.899], [10.473, 4.56, 5.165], [7.312, 2.472, 9.573], [9.509, 0.738, 7.991], [7.224, 0.425, 8.149], [3.316, 8.224, 10.197], [1.703, 7.129, 8.605], [7.107, 0.789, 1.622], [5.512, 2.33, 2.904], [1.4, 7.456, 6.263], [5.391, 7.883, 7.775], [2.254, 3.846, 10.638], [8.667, 8.081, 10.541], [0.689, 5.705, 2.053], [9.634, 1.232, 1.155], [2.358, 1.534, 9.988], [0.402, 4.922, 9.189], [3.991, 5.337, 0.705], [10.068, 2.661, 6.585], [10.162, 3.731, 1.313], [9.196, 8.597, 3.258], [5.54, 4.075, 10.091]], "O": [[2.746, 4.91, 0.337], [1.986, 0.332, 10.504], [6.672, 1.845, 2.37], [1.097, 3.993, 9.922], [9.255, 1.601, 6.923], [5.295, 9.681, 5.126], [9.479, 4.232, 0.233], [10.43, 8.328, 2.732], [4.621, 8.984, 7.567], [1.879, 0.732, 2.069], [5.644, 5.831, 3.756], [9.927, 5.774, 4.83], [8.49, 10.947, 8.432], [7.5, 8.558, 0.08], [0.212, 7.912, 5.781], [0.332, 2.764, 7.163], [6.39, 10.609, 1.478], [0.037, 4.494, 2.056], [8.285, 9.283, 2.53], [4.073, 6.279, 1.664], [1.831, 7.892, 7.506], [6.745, 8.047, 7.864], [3.39, 4.598, 4.394], [1.304, 0.424, 6.516], [3.944, 0.363, 6.662], [2.784, 1.224, 4.457], [2.673, 9.65, 5.101], [5.387, 4.636, 6.155], [6.075, 7.979, 2.175], [6.505, 10.847, 7.162], [3.976, 7.821, 3.709], [0.481, 6.644, 1.076], [9.0, 7.086, 6.908], [0.82, 4.317, 4.981], [2.145, 6.517, 5.624], [5.611, 3.224, 3.933], [0.952, 5.994, 8.567], [4.317, 8.771, 10.629], [8.333, 0.857, 1.001], [10.041, 2.429, 1.678], [6.716, 1.466, 8.882], [10.058, 4.639, 8.983], [8.892, 8.182, 4.521], [9.649, 3.597, 5.694], [2.79, 2.592, 10.765], [1.2, 9.292, 1.013], [7.18, 5.491, 7.986], [10.743, 0.645, 8.574], [8.647, 7.215, 9.483], [5.12, 4.863, 0.133], [8.631, 2.82, 9.428], [1.546, 5.991, 3.073], [2.285, 7.527, 9.8], [3.952, 10.374, 2.948], [10.594, 0.339, 0.776], [5.068, 4.206, 8.798], [6.542, 3.225, 10.411], [2.244, 1.727, 8.644], [4.28, 1.952, 2.411], [9.877, 8.426, 0.086], [4.808, 6.637, 7.809]], "Si": [[1.171, 10.911, 0.864], [7.923, 6.947, 8.074], [9.756, 7.235, 5.505], [1.973, 5.358, 4.499], [5.125, 10.235, 6.658], [3.999, 9.337, 4.187], [0.954, 1.386, 7.756], [7.024, 9.113, 1.53], [4.995, 6.966, 2.787], [3.228, 0.849, 2.935], [5.603, 5.213, 7.645], [0.016, 8.191, 1.21], [5.001, 4.572, 4.577], [2.646, 0.192, 5.698]]}}, "run_times": ["melt and quench on the learned potential PET-MAD-S 1.6 (with VASP's single points, to correct its pressure), 6 runs (97 to 102 atoms): 5,304 to 7,971 s each on 4 vCPUs (AMD EPYC, Intel Xeon).", "r²SCAN+rVV10 relaxation in VASP, 6 runs (97 to 102 atoms): 343 to 566 s each on 16 vCPUs (AMD EPYC, Intel Xeon).", "r²SCAN response to a field in VASP, 4 runs (97 to 102 atoms): 730 to 1,749 s each on 16 vCPUs (AMD EPYC, Intel Xeon).", "r²SCAN+rVV10 force constants in VASP, 4 runs (97 to 102 atoms): 485 to 731 s each on 16 vCPUs (AMD EPYC, Intel Xeon).", "r²SCAN+rVV10 elastic constants in VASP, 5 runs (97 to 102 atoms): 627 to 1,162 s each on 16 vCPUs (AMD EPYC, Intel Xeon).", "HSE06 levels in VASP, 4 runs (97 to 102 atoms): 75 to 159 s each on 16 vCPUs (AMD EPYC, Intel Xeon).", "r²SCAN optical spectrum in VASP, 4 runs (97 to 102 atoms): 345 to 592 s each on 16 vCPUs (AMD EPYC, Intel Xeon).", "r²SCAN response to a field in VASP (again, by damped steps, as the Born charges had missed their sum rule), 2 runs (97 to 102 atoms): 1,609 to 2,321 s each on 16 vCPUs (AMD EPYC).", "r²SCAN+rVV10 elastic constants in VASP, with no result: 656 s on 16 vCPUs (AMD EPYC)."]}